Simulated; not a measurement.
{"formula": "CuRuI6", "space_group": "C2/m", "property": "relaxed structure and formation energy", "method": {"name": "r²SCAN+U+rVV10 (U = 3 eV on Cu)", "program": "dft", "known_error": "On oxides, oxysalts and halides of mono- and divalent Cu in our tests, each left out of the fit of its elements' energies, it missed measured formation enthalpies by 0.02 eV per atom on average. Its competing phases and elements may have used any of our builds. Put on one zero, their energies agreed within 0.13 meV per atom in nine of ten, but about one magnetic run in fifty ended in another state."}, "notes": ["The values with spin–orbit coupling rest on a further run, with no atom moved and the spins started along c. All the others leave it out.", "The hull is built from a list of measured and predicted phases of these elements, in the same method. Most of those were relaxed by a learned potential and then loosely by DFT, which in a few left the potential's cell as it was.", "The energies of the metals with a U, and of O₂, F₂ and Cl₂, each have a shift that is fitted to measured formation enthalpies.", "The states at the Fermi level are averaged over about 0.1 eV.", "A label such as I1 counts that element's sites, in the structure's order.", "The formation energy is relative to Cu's fitted energy, hcp Ru and solid I₂.", "Our list of phases has no other structure of this formula, so none was compared.", "The magnetic orders were compared without spin–orbit coupling, which is strong on Ru, and can change which is lowest.", "r²SCAN+U+rVV10 can choose the wrong magnetic order, or give one to a crystal that really has none."], "caution": "Some of these results are doubtful; see the notes after them.", "structure": {"cell": {"a": 6.912, "b": 11.74, "c": 6.366, "beta": 93.98}, "sites": [["Cu", "2a", 0, 0, 0], ["Ru", "2c", 0, 0, 0.5], ["I", "4i", 0.3176, 0, 0.7698], ["I", "8j", 0.162, 0.1625, 0.2713]], "relaxed_in": "r²SCAN+U+rVV10 (U = 3 eV on Cu)", "before_relaxation": {"source": "a calculated one from the Alexandria database", "space_group": "C2/m", "cell": {"a": 8.211, "b": 11.502, "c": 6.607, "beta": 104.24}, "sites": [["Cu", "2a", 0, 0, 0], ["Ru", "2c", 0, 0, 0.5], ["I", "4i", 0.2626, 0, 0.8419], ["I", "8j", 0.1434, 0.1643, 0.3071]]}}, "values": {"formation_energy_eV_per_atom": -0.084, "energy_above_hull_meV_per_atom": 85, "band_gap_eV": 0.0, "states_at_fermi_level_per_eV_per_atom": 0.73, "unenhanced_sommerfeld_coefficient_mJ_per_K2_per_mol_of_atoms": 1.72, "density_g_per_cm3": 5.97, "volume_Å3_per_atom": 32.21, "magnetic_order": "antiferromagnetic", "kind_of_order_is_decided_in_this_method": true, "net_moment_μB_per_formula_unit": 0.0, "formation_energy_with_spin_orbit_eV_per_atom": -0.093, "band_gap_with_spin_orbit_eV": 0.0, "states_at_fermi_level_with_spin_orbit_per_eV_per_atom": 0.83, "dimensions_of_bonding": 1, "is_polar": false, "nearest_neighbours_Å": {"Ru–I": 2.69, "Cu–I": 2.72}, "neighbours": {"Cu": "6 I (2 at 2.72 and 4 at 2.76 Å) [CuI₆ octahedron]", "Ru": "6 I at 2.69 Å [RuI₆ octahedron]", "I1": "1 Ru at 2.69 Å and 1 Cu at 2.72 Å (Ru–I–Cu 72°)", "I2": "1 Ru at 2.69 Å and 1 Cu at 2.76 Å (Ru–I–Cu 71°)"}, "shortest_distances_of_other_pairs_Å": {"Cu–Ru": 3.18}, "lowest_mixture_of_other_formulas": [{"formula": "RuI3", "space_group": "R-3", "share_of_atoms": 0.5, "formation_energy_eV_per_atom": -0.144, "structure_is_from": "Alexandria"}, {"formula": "Cu4I5", "space_group": "I-4", "share_of_atoms": 0.281, "formation_energy_eV_per_atom": -0.343, "structure_is_from": "OQMD"}, {"formula": "I2", "share_of_atoms": 0.219}], "energy_above_that_mixture_meV_per_atom": 85}, "notes_on_the_results": {"notes": ["DFT reaches this structure both by itself and after a learned potential has taken the relaxation's first steps. No distortion of lower symmetry was looked for, except any that an order of spins or orbitals brings, so the crystal may be unstable against one.", "The crystal's relaxation moved far from the starting structure.", "Through its 6 I, Cu shares faces with 2 Ru. Through its 6 I, Ru shares faces with 2 Cu.", "The strongest bonds, judged by their lengths, form chains, and the shortest contact between those is I–I at 3.70 Å.", "Occupations of the d shells' natural orbitals, out of 1 for each spin, with U = 3 eV on Cu: Cu, majority 1.00 × 3, 0.98, 0.97 and minority 1.00 × 2, 0.99, 0.93 × 2.", "The crystal comes out as a metal with its U, which suits insulators: a U favours moments, and an order of charges or orbitals that would open a gap can be missed."]}, "run_times": {"relaxation_and_ground_state": ["The learned potential PET-MAD, first guess at the structure, which DFT may not use (8 atoms): 13 s on 4 vCPUs (AMD EPYC).", "r²SCAN+U+rVV10 single point, 3 runs (8 atoms): from 13 s (5×5×5 k-mesh, light settings) to 31 s (36 k-points, spin-polarised) on 4 vCPUs, summing to 71 s.", "r²SCAN+U+rVV10 single point, 21 runs (spin-polarised, light settings): from 7 s (8 atoms, 5×5×5 k-mesh) to 88 s (16 atoms, 64 k-points) on 16 vCPUs (Intel Xeon), summing to 8.8 min.", "r²SCAN+U+rVV10 relaxation, 7 runs (spin-polarised): from 12 s (8 atoms, 64 k-points, 4 steps) to 3.8 min (8 atoms, 150 k-points, 12 steps) on 16 vCPUs (Intel Xeon), summing to 8.4 min.", "r²SCAN+U+rVV10 single point with band energies (16 atoms, 180 k-points, bands at 170 k-points, spin-polarised): 3.4 min on 16 vCPUs (Intel Xeon).", "r²SCAN+U+rVV10 single point with density of states (16 atoms, 40 k-points, 320-point k-mesh for the density of states, spin-polarised): 1.8 min on 16 vCPUs (Intel Xeon).", "r²SCAN+U+rVV10+SOC single point with density of states (16 atoms, 40 k-points, 320-point k-mesh for the density of states): 4.4 min on 16 vCPUs (Intel Xeon).", "Together these used 7.2 vCPU-hours."]}}